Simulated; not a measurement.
{"title": "Diffusion of K through Ru₂Al₃, by Ru vacancies", "series": ["Guests in Ru₂Al₃, on the Ru site", "K in intermetallic compounds, on a host atom's site"], "method": "Plane-wave PAW DFT in our DFT code, in a neutral periodic cell of the ideal crystal, of fixed size, at 0 K, with no zero-point energy or spin–orbit coupling. The learned potential PET-MAD-S 1.6 proposed starting structures, and gives none of the values. r²SCAN relaxed them with quicker settings: a 2×2×2 k-mesh, a smearing of 0.2 eV, coarser grids, larger cores for a host's late metals, and plane waves that fade out around 390 eV. r²SCAN's energies are single points at those structures, on a 5×5×5 mesh (interpolated from a coarser one) with that cutoff at 450 eV and a search for lower electronic and magnetic states, and are extrapolated from a smearing of 0.1 eV to none. PBEsol, RPBE and optB86b-vdW gave single points on the coarse mesh, with spin only where r²SCAN has moments and with those structures stretched to each one's own lattice, and take r²SCAN's correction for the mesh.", "search": "The potential found 16 forms and tried 49 paths between them. r²SCAN then made 12 relaxations, screened the saddles that could matter by single points, and made 5 climbing-image elastic bands, from bent starts. No saddle's vibrations were calculated. The search allows one vacancy, within 5.5 Å of the guest, and at most one host atom on a wrong site, so it leaves out clusters of vacancies. This is diffusion through the perfect lattice, while in a real film grain boundaries are often much faster.", "definitions": "The migration barrier is the highest saddle of the lowest path found on which the guest can travel without end, over the defect's lowest form. The pair has to travel as a whole, so the vacancy must also get round the guest, or leave it and come back. A binding energy is positive where the two attract. The activation energies are the highest saddle over the lone guest on its site, with and without the cost of making the vacancy, and hold at low temperature while few guests are paired. But where a vacancy costs less than the binding energy, most guests on these sites are paired in equilibrium, so the one with equilibrium vacancies counts from the pair, and equals the migration barrier. Clusters aren't allowed for. A guest that prefers another sort of site has to pay that difference too. A removed host atom goes to a reservoir at either of two limits. Each is where the host meets that pure element (hexagonal close-packed Ru; face-centred cubic Al) or, if that comes first, where the other element's vacancies cost nothing. Each method has its own limits, which are named as in r²SCAN. These are outer bounds, which ignore antisites, the host's other compounds and any that the guest would form. A relaxation volume is by how much the defect would swell the crystal at a fixed shape (which the bulk modulus also assumes), and directions are on the conventional cell's three axes.", "known_errors": "Against measurements, the main method's activation energies with equilibrium vacancies, taken at a pure element's chemical potential or midway between the two and not at these records' narrower limits, were 51% off on average (2.25 eV, and at worst 101% too high, for Mo in MoSi₂) for 10 cases in TiC, ZrC, NbC, NiAl, MoSi₂, TiSi₂, CoSi₂ and TiN, and 9 were too high. That misses our mark for the values. The other functionals erred alike. The cell's size and the search's limits explain a part. The rest, which wasn't tested, is probably that real samples are off stoichiometry, and diffuse by clusters of defects or along boundaries. So diffusion in a real film may be many decades faster. The barrier wasn't checked apart from the other terms. In tests, a final mesh 1.6 times as dense moved 9 barriers by 0.01 eV on average (0.4% of their size, and 0.03 eV at most), and 21 vacancies' formation energies by 0.03 eV on average (1.4% of their size, and 0.13 eV at most). Cells of twice the size moved 14 barriers by 0.09 eV on average (3.0% of their size, and 0.39 eV at most), and 12 vacancies' formation energies by 0.07 eV on average (2.3% of their size, and 0.29 eV at most). VASP in our DFT code's place moved 7 barriers by 0.01 eV on average (0.3% of their size, and 0.02 eV at most), and 4 vacancies' formation energies by 0.01 eV on average (0.3% of their size, and 0.02 eV at most). The search can miss a lower path or form. Of 53 routes that a test searched again, twice as hard and with other potentials, 4 ended with a saddle or a resting form over 0.1 eV lower, and 2 with one that much higher, by up to 23% of the barrier. Binding energies are less sure in proportion. The denser mesh moved 7 of them by 0.03 eV on average (9% of their size, and 0.06 eV at most), and the larger cells moved 10 by 0.04 eV (10%, and 0.14 eV at most).", "doubts": ["Some of these results are doubtful; see the notes after them."], "host": {"name": "Ru₂Al₃", "structure": "Os₂Al₃ type", "space_group": "I4/mmm (139)", "r²SCAN lattice constants, Å": [3.077, 3.077, 14.287], "r²SCAN bulk modulus, GPa": 194, "supercell": "125 sites, at least 13.01 Å from their images", "formation energy, eV per atom": {"r²SCAN": -0.77, "PBEsol": -0.67, "RPBE": -0.67, "optB86b-vdW": -0.67}, "r²SCAN mean Bader charges, e": {"Ru": -2.96, "Al": 1.98}, "r²SCAN chemical potentials, in eV from the pure elements'": {"Ru-rich": {"Ru": 0.0, "Al": -1.28}, "Al-rich": {"Ru": -1.91, "Al": 0.0}}}, "values": {"migration barrier, eV": {"r²SCAN": 4.35, "PBEsol": 4.23, "RPBE": 3.98, "optB86b-vdW": 4.09}, "vacancy's formation energy, eV": {"against pure Ru": {"r²SCAN": 2.63, "PBEsol": 2.42, "RPBE": 2.33, "optB86b-vdW": 2.38}, "Ru-rich": {"r²SCAN": 2.63, "PBEsol": 2.42, "RPBE": 2.33, "optB86b-vdW": 2.38}, "Al-rich": {"r²SCAN": 0.71, "PBEsol": 0.74, "RPBE": 0.64, "optB86b-vdW": 0.71}}, "activation energy with equilibrium vacancies, eV": {"Ru-rich": {"r²SCAN": 4.92, "PBEsol": 4.7, "RPBE": 4.39, "optB86b-vdW": 4.53}, "Al-rich": {"r²SCAN": 4.35, "PBEsol": 4.23, "RPBE": 3.98, "optB86b-vdW": 4.09}}, "binding energy of the lowest pair, eV": {"r²SCAN": 2.06, "PBEsol": 1.95, "RPBE": 1.92, "optB86b-vdW": 1.94}, "activation energy at a fixed concentration of vacancies, eV": {"r²SCAN": 2.3, "PBEsol": 2.28, "RPBE": 2.06, "optB86b-vdW": 2.15}, "r²SCAN binding energy of a pair 5.3 Å apart, partly with the quicker settings, eV": 0.23, "the path's highest hop that moves the guest": {"in which": "an atom of Ru moves 3.11 Å and the guest moves 1.26 Å", "its top over the lowest pair, eV": {"r²SCAN": 4.35, "PBEsol": 4.23, "RPBE": 3.98, "optB86b-vdW": 4.09}}, "directions": "That barrier is for travel within the (0 0 1) plane or any equivalent. A vacancy that goes further than 5.5 Å from the guest wasn't tried, and might open more directions at that barrier.", "migration barrier in all three dimensions (an upper bound), eV": {"r²SCAN": 8.22, "PBEsol": 8.09, "RPBE": 7.8, "optB86b-vdW": 7.99}, "agreement": "r²SCAN, PBEsol, RPBE and optB86b-vdW put the migration barrier from 3.98 to 4.35 eV, a spread of 9% of r²SCAN's value."}, "rates": {"about": "Each is log₁₀ of a rate in s⁻¹, as ν exp(−E/kT) with that functional's energy. ν is 4.4 THz, the frequency in a sine-shaped well of the limiting hop's r²SCAN height, length and mass. That leaves out the entropy and the number of equivalent hops, which can add two or more decades, and an error of 0.1 eV is 0.75 decades at 400 °C.", "one pair's passages over the highest saddle": {"100 °C": {"r²SCAN": -46.2, "PBEsol": -44.5, "RPBE": -41.1, "optB86b-vdW": -42.6}, "400 °C": {"r²SCAN": -20.0, "PBEsol": -19.0, "RPBE": -17.1, "optB86b-vdW": -18.0}, "800 °C": {"r²SCAN": -7.8, "PBEsol": -7.2, "RPBE": -6.0, "optB86b-vdW": -6.6}}}, "the lowest form, in r²SCAN": {"form": "The guest lies off the sites, 1.51 Å from the nearest. Empty sites: Ru (1.5 Å from the guest), Ru (1.5 Å from the guest).", "guest's nearest atoms' distances, Å": {"Al": [2.61, 2.61, 2.61, 2.61, 3.39, 3.39, 3.39, 3.39, 3.39, 3.39, 3.39, 3.39]}, "guest's moment, μB": 0.0, "relaxation volume, Å³": 13.6, "atoms around the guest (x y z from it, Å)": "Al -1.85 1.85 0.00; Al 1.85 -1.85 0.00; Al 1.85 1.85 0.00; Al -1.85 -1.85 0.00; Al 1.48 -1.48 -2.67; Al 1.48 1.48 -2.67; Al -1.48 1.48 -2.67; Al -1.48 -1.48 -2.67; Al 1.48 -1.48 2.67; Al 1.48 1.48 2.67; Al -1.48 1.48 2.67; Al -1.48 -1.48 2.67; Ru 0.00 3.10 -1.46; Ru 0.00 3.10 1.46; Ru 0.00 -3.10 -1.46; Ru -3.10 0.00 -1.46; Ru 0.00 -3.10 1.46; Ru -3.10 0.00 1.46; Ru 3.10 0.00 -1.46; Ru 3.10 0.00 1.46"}, "the highest saddle, in r²SCAN": {"on a hop in which": "an atom of Ru moves 3.11 Å and the guest moves 1.26 Å", "guest's nearest atoms' distances, Å": {"Al": [2.63, 2.63, 2.71, 2.71, 2.95, 2.95, 3.01, 3.01], "Ru": [2.76, 3.11, 3.21, 3.21, 3.22]}, "guest's Bader charge, e": 0.46, "guest's Bader volume, Å³": 13.5, "guest's moment, μB": 0.0, "relaxation volume, Å³": 20.6, "atoms around the guest (x y z from it, Å)": "Al 1.83 1.71 -0.79; Al -1.83 1.71 -0.79; Al 1.88 -1.81 -0.73; Al -1.88 -1.81 -0.73; Ru 0.00 -1.36 -2.40; Al 1.55 1.48 2.03; Al -1.55 1.48 2.03; Al 1.55 -1.61 2.01; Al -1.55 -1.61 2.01; Ru 0.00 3.02 0.73; Ru 3.11 -0.06 0.77; Ru -3.11 -0.06 0.77; Ru 0.00 -3.14 0.67"}, "path": {"about": "Energies here are r²SCAN's with the quicker settings, over form A, which is the lowest with the final ones. These hops can be repeated without end, and each round advances the guest by 3.08 Å along [1 0 0] on average.", "forms": {"A": {"energy, eV": 0.0, "form": "The guest lies off the sites, 1.51 Å from the nearest. Empty sites: Ru (1.5 Å from the guest), Ru (1.5 Å from the guest)."}, "B": {"energy, eV": 2.19, "form": "The guest is on a site of Ru, 0.25 Å from its centre. Empty site: Ru (4.2 Å from the guest)."}, "C": {"energy, eV": 1.37, "form": "The guest is on a site of Ru, 0.48 Å from its centre. Empty site: Ru (2.8 Å from the guest)."}}, "hops": [{"from": "A", "to": "B", "in which": "an atom of Ru moves 3.11 Å and the guest moves 1.26 Å", "top, eV": 4.27}, {"from": "B", "to": "C", "in which": "an atom of Ru moves 2.99 Å", "top, eV": 4.15}, {"from": "C", "to": "C", "in which": "the guest moves 2.5 Å", "top, eV": 1.87}, {"from": "C", "to": "B", "in which": "an atom of Ru moves 2.99 Å", "top, eV": 4.15}, {"from": "B", "to": "A", "in which": "an atom of Ru moves 3.11 Å and the guest moves 1.26 Å", "top, eV": 4.27}]}, "notes_on_the_results": {"doubts": ["In r²SCAN the guest and a vacancy on the Ru sites still attract by 0.23 eV when 5.3 Å apart. If that comes from the cell's size, that site's solution, binding and activation energies are off by up to as much."]}, "run_times": ["r²SCAN relaxation of the perfect supercell, in our DFT code (125 atoms): 48 s on 16 vCPUs (AMD EPYC).", "r²SCAN single points at the full cutoff, on the fine mesh with a search for lower electronic states, and on the coarse mesh, in our DFT code, 7 runs (124 to 125 atoms): 29 to 55 s each on one H100.", "single points in PBEsol, RPBE, optB86b-vdW, in our DFT code, 4 runs (124 to 125 atoms): 10 to 36 s each on one H100.", "relaxations of a reference crystal or molecule in each functional, in our DFT code, 8 runs (1 to 5 atoms): 5 to 53 s each on 8 vCPUs (AMD EPYC).", "a search for forms and paths with the learned potential PET-MAD-S 1.6, which only proposes structures (124 atoms): 945 s on 8 vCPUs (AMD EPYC).", "a stretch of the search for the lowest path, which is many r²SCAN relaxations and elastic bands, in our DFT code (124 atoms): 98 s on one H100.", "a search for single sites' forms with the learned potential PET-MAD-S 1.6, which only proposes structures, 2 runs (124 to 125 atoms): 72 to 248 s each on 4 vCPUs (Intel Xeon).", "r²SCAN relaxations of one site, in our DFT code, 2 runs (124 to 125 atoms): 59 to 99 s each on 8 vCPUs (AMD EPYC, AMD EPYC 9755)."]}